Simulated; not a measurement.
{"film": "amorphous In–Ga–Zn oxide (In:Ga:Zn = 3:1:2)", "defect": "one H in an oxygen vacancy", "series": "Single H atoms in oxygen vacancies in amorphous In–Ga–Zn oxide (In:Ga:Zn = 3:1:2), from site to site", "method": "Plane-wave PAW DFT in our DFT code, at the one k-point (¼, ¼, ¼) and at the film's own fixed lattice. r²SCAN found the structures, with the middle of a smooth cutoff at 330 eV in the searches and then at 540 eV. HSE06, DD-PBE0 and HISS are single points at those structures, at 510 eV. DD-PBE0 has 1/ε∞ = 0.26 of exact exchange, by the film's calculated ε∞, and HISS is a double range-separated hybrid. An even number of electrons was relaxed without spin, and then tested for a lower magnetic state in r²SCAN, but in the hybrids only at saddles with a narrow gap. \"HSE06, relaxed\" is no single point, but has each structure converged again in HSE06. At each charge DFT relaxed starting structures about the site, and for a full shell that stayed there a learned potential proposed more. The lowest form at the site was taken, which needn't be the lowest in the cell. Where hops were searched, it then settled, step by step, into any lower minimum that it reaches with its electrons kept, either over less than 0.2 eV or, if that minimum is no hop away, by a way no higher than its lowest hop. Values are for the settled form unless they say otherwise. Only forms with the H on metal were searched, and a hydroxyl beside trapped electrons may lie lower. Further electrons count as the defect's if a metal within 4.2 Å of the H has a good share of them, so their trap may be a new bond beside it. Some starts at −1 moved metals or an O by 1 to 3 Å to make room for one, and how fast such a form arises is unknown. The learned potential followed up only the first round of those starts, and only where that gave a new or lower form. A formation energy has the Fermi level at the conduction edge, counts O from ½O₂ and H from ½H₂ at rest, and has Kumagai and Oba's correction for a charge's images. A level (q/q′) is the Fermi level at which those charges tie. Levels are counted from the same method's conduction edge in the perfect cell, with its atoms at rest, so a negative one is in the gap and a positive one in the band. That edge is at Γ, from a 2×2×2 mesh. Electrons that spread over more than a quarter of the atoms are the band's, and give no value. Atoms' shares and charges, lengths and harmonic wavenumbers are r²SCAN's. A free energy adds the ideal gas and three modes for each atom that comes or goes, and no other change in the film's vibrations or edges. To see whether the glass itself had relaxed, each full shell's form was undone, with any missing O put back in the best of up to 25 holes. A form one hop away wasn't, and may include such a gain. It's the end of one of the lowest few hops, and others may end lower. In, Ga and Zn count as bonded to O within 2.65, 2.35 and 2.5 Å, and to H within 2.45, 2.2 and 2.25. A bond to O is broken or made if it passes that by 0.15 Å on both sides. Coordinates are in Å from the O, the vacant site, the H or the middle of two H.", "film's_making": "The film is modelled by 7 cubic, periodic and stoichiometric cells of 168 atoms, with no surface and no hydrogen of their own. A learned potential cooled each from a melt, at 10 K/ps from 1,900 to 700 K, at no pressure. 1 more of this film's cells was dropped for beginning to crystallise. r²SCAN relaxed the cells to zero pressure, though a cube keeps a shear stress of about 1 GPa, and aged them: it put a vacancy (neutral, and +2) or a proton at each O, or a hydride beside each metal atom, relaxed, undid that and relaxed again, and kept any form that was over 0.04 eV lower with no O–O or metal–metal bond. A wider search can still find lower ones. A sputtered or ALD film isn't made so, and its structure may differ.", "known_errors": "At 34 sites r²SCAN's search was repeated with twice the effort and another seed. Of their 60 forms, 49 kept their energy within 0.05 eV. Seven came out lower, by up to 0.4 eV (about 30% of r²SCAN's gap), and four higher, by up to 0.75. Forms in five compositions were relaxed again in cells eight times as large, in r²SCAN at the lower cutoff and with no new search. Some bare vacancies then gave their electrons to the band, and fell by 0.4 to 1.5 eV (30% of r²SCAN's gap or more), so the small cell can hold forms that a film wouldn't. They were all three neutral ones whose filled level lay within 0.3 eV of the conduction edge, three of 13 from there to 0.7, and seven of nine at +1 within 0.6, but none of 13 deeper forms. With electrons kept at the defect, 39 levels moved by 0.05 eV (root mean square; 4% of that gap), and 81 formation energies by 0.06, but 20 others, in which more than five atoms move over 0.5 Å, by 0.18 (15%). At the same structures, 16 r²SCAN levels differed in VASP by 0.04 eV, and 40 formation energies by 0.07 (root mean squares; 3 and 5% of the gap). From each method's conduction edge, 29 levels lay on average 0.57 eV higher in r²SCAN than in the RPA with G₀W₀'s edge, and 0.40 higher in HSE06 (19 and 14% of G₀W₀'s gap). DD-PBE0's and HISS's differed from the RPA's by 2 and 5% of it (root mean squares), though their gaps are 17% wider. Those tests were made before starts that rearrange the film were added at −1. With about twice the starts, that form's energy then stayed within 0.05 eV at 11 of 16 sites, fell at two, by up to 0.7 eV (about half of r²SCAN's gap), and rose at three, by up to 0.5. In cells eight times as large, 20 forms with two electrons trapped beside one H were relaxed again too. Five of the nine whose filled level lay over r²SCAN's conduction edge or within 0.3 eV of it gave them to the band, but none of 11 deeper ones. With their electrons kept, their levels moved by 0.05 eV (root mean square; 3% of r²SCAN's gap). ", "lab_check": "We found no measured thermodynamic level or formation energy of this defect in an amorphous film, so those and their trends with composition are unchecked. In crystalline ZnO, r²SCAN makes H on an O site a shallow donor, as is observed. Five of hydrogen's harmonic wavenumbers in crystalline ZnO and In₂O₃ were 5.3% from measured ones in r²SCAN (root mean square, with the stretches' anharmonicity taken out), which just misses our bar of 5%. This defect's two were 8% low and 5% high. HSE06's gap of amorphous InGaZnO₄ is 21% under measured ones, and DD-PBE0's and HISS's are 8 to 9% over.", "cell": {"atoms": "In36 Ga12 Zn24 O96", "side_Å": 12.97, "film's_density_g/cm³": 6.19}, "site": "cell 1, site 154 (InGaZn2), an O that was chosen at random, apart from its cell's others, but its defect then led to a lower form of the cell, in which it needn't be a typical one", "that_O_in_the_perfect_film": {"its_metals_(and_how_many_O_each_has)": "Ga at 1.89 Å (4 O), Zn at 1.98 Å (4 O), Zn at 2.03 Å (4 O), In at 2.39 Å (6 O)", "Bader_charge_e": -1.29, "electron's_potential_energy_over_the_mean_at_O_eV": -0.56, "atoms_within_3.5_Å_xyz": "O 0.00 0.00 0.00; Ga 1.07 0.73 1.38; Zn -1.23 1.41 -0.65; Zn -1.46 -1.16 0.80; In 1.12 -0.65 -2.01; O -0.20 1.62 2.39; O 1.30 1.57 -2.15; O 2.17 2.01 0.58; O -2.56 -1.48 -0.90; O 0.88 -2.69 -1.26; O -0.83 -2.90 1.13; O 3.03 -0.27 -1.09; O 2.11 -0.31 2.50; O -1.78 1.34 -2.44; O -0.74 3.28 -0.21; Ga 2.82 1.56 -1.08; O -2.59 -0.27 2.20; O -0.64 -1.39 -3.10"}, "cell's_gap_eV": {"r²SCAN": 1.11, "HSE06": 2.16, "DD-PBE0": 2.94, "HISS": 3.06, "HSE06, relaxed": 2.22}, "calculated_static_permittivity_in_the_correction": 13.9, "charges": [{"charge": "+1", "starting_structures": "28", "hydrogen_is": "H on metal", "hydrogen": [{"nearest_O_Å": 2.823, "its_metals": "Zn at 1.65 Å (3 O), Zn at 1.72 Å (3 O)", "Bader_charge_e": -0.44}], "from_the_chosen_site_Å": 0.52, "film's_change": {"furthest_move": "In by 1.19 Å", "move_over_0.5_Å": "1 In, 1 Ga, 2 Zn and 4 O", "bonds_broken": "3 In–O and 2 Zn–O", "bonds_made": "3 In–O, 1 Ga–O and 2 Zn–O"}, "atoms_within_3.5_Å_xyz": "H 0.00 0.00 0.00; Zn -0.91 1.27 -0.54; Zn -1.00 -1.17 0.77; In 1.69 -0.80 -2.11; O -2.09 -1.65 -0.93; O 0.09 1.68 2.31; O -1.40 1.24 -2.37; O -0.22 -2.86 1.10; O -2.13 -0.34 2.19; O 1.77 1.39 -2.12; Ga 1.86 1.36 2.11; O -0.36 3.16 -0.23; O 3.25 -0.39 -0.66; O -2.87 1.80 -0.09; O 1.41 -2.78 -1.34; O 2.54 2.18 0.62; O -0.13 -1.48 -3.13", "H's_wavenumbers_cm⁻¹": [1441, 1095, 593], "formation_energy_eV": {"r²SCAN": 2.83, "HSE06": 2.9, "DD-PBE0": 3.24, "HISS": 3.4, "HSE06, relaxed": 2.92}, "of_which_the_images'_correction_in_r²SCAN_eV": 0.05, "to_add_for_a_free_energy_eV": {"note": "Those two gases can't be in equilibrium together. In H₂, water sets a far lower potential for O, which wasn't calculated."}}, {"charge": "0", "starting_structures": "10, of which 10 gave electrons to the conduction band", "no_form": "r²SCAN found none here, and the hybrids weren't tried."}, {"charge": "−1", "starting_structures": "119, of which 76 gave electrons to the conduction band, 5 went to another place or bonding and 1 trapped their charge elsewhere in the film", "hydrogen_is": "H on metal", "hydrogen": [{"nearest_O_Å": 2.767, "its_metals": "Zn at 1.64 Å (3 O), Zn at 1.70 Å (3 O)", "Bader_charge_e": -0.43}], "trapped_electrons": {"of_the_highest_filled_level": "In with 4 O has 22% (and gains 0.64 e), Zn with 4 O has 14% (and gains 0.26 e)", "closest_of_those_metals": "In–Zn at 2.59 Å, against 3.32 in the perfect film"}, "from_the_chosen_site_Å": 0.48, "film's_change": {"furthest_move": "O by 1.07 Å", "move_over_0.5_Å": "4 O, 1 Ga, 1 Zn and 1 In", "bonds_broken": "3 In–O and 2 Zn–O", "bonds_made": "7 In–O, 1 Ga–O and 3 Zn–O"}, "atoms_within_3.5_Å_xyz": "H 0.00 0.00 0.00; Zn -0.87 1.27 -0.56; Zn -1.09 -1.09 0.73; O 0.13 1.56 2.28; O -2.18 -1.63 -0.94; O -0.21 -2.78 0.85; In 1.78 -0.82 -2.22; O -1.32 1.20 -2.39; Ga 1.90 1.21 2.02; O 1.77 1.36 -2.14; O -2.24 -0.40 2.17; O -0.31 3.15 -0.26; O -2.81 1.79 -0.09; O 1.48 -2.74 -1.33; O 2.64 2.07 0.56; O -0.14 -1.51 -3.09", "H's_wavenumbers_cm⁻¹": [1488, 1145, 591], "trapped_electrons'_Kohn–Sham_level_eV": {"r²SCAN": 0.27, "HSE06": -0.14, "DD-PBE0": -0.82, "HISS": -0.47, "HSE06, relaxed": -0.44}, "formation_energy_eV": {"r²SCAN": 4.83, "HSE06": 4.59, "DD-PBE0": 4.29, "HISS": 4.71, "HSE06, relaxed": 4.53}, "of_which_the_images'_correction_in_r²SCAN_eV": 0.09, "to_add_for_a_free_energy_eV": {"note": "Those two gases can't be in equilibrium together. In H₂, water sets a far lower potential for O, which wasn't calculated."}}], "level_(+1/−1)_from_the_conduction_edge_eV": {"r²SCAN": 1.0, "HSE06": 0.85, "DD-PBE0": 0.53, "HISS": 0.65, "HSE06, relaxed": 0.8}, "stable_charge_at_the_conduction_edge,_before_any_hop": {"r²SCAN": "+1", "HSE06": "+1", "DD-PBE0": "+1", "HISS": "+1", "HSE06, relaxed": "+1"}, "those_methods_agree_on_it": true, "formation_energy_of_this_site's_vacancy_with_no_H,_before_any_settling_elsewhere,_by_charge_eV": {"+2": {"r²SCAN": 3.38, "HSE06": 3.6, "DD-PBE0": 4.3, "HISS": 4.59, "HSE06, relaxed": 3.66}, "0": {"r²SCAN": 4.19, "HSE06": 4.14, "DD-PBE0": 4.17, "HISS": 4.62, "HSE06, relaxed": 4.13}}, "energy_of_filling_it_from_H₂,_for_each_H,_with_electrons_at_the_conduction_edge_eV": {"from charge 0 to +1": {"r²SCAN": -1.36, "HSE06": -1.24, "DD-PBE0": -0.93, "HISS": -1.22, "HSE06, relaxed": -1.2}, "from charge +2 to +1": {"r²SCAN": -0.55, "HSE06": -0.7, "DD-PBE0": -1.06, "HISS": -1.19, "HSE06, relaxed": -0.74}}, "notes": ["Adding this defect and undoing it lowered the cell by 0.11 eV in r²SCAN, so the search began again from the lower cell, in which the chosen O may have moved, and all values are counted from that.", "At charge −1, in r²SCAN and HSE06, the highest filled level lies over the conduction edge or within 0.3 eV of it, so in a larger cell the band may take its electrons."], "note_on_the_runs": "A run of rough relaxations has up to four, with the time of all and the steps of the longest.", "run_times": ["rough r²SCAN relaxations of a search, in our DFT code, 39 runs (168 atoms): 43 to 684 s each on 8 vCPUs (AMD EPYC, Intel Xeon).", "relaxations with a learned potential, and not DFT, 4 runs (168 atoms): 7 to 9 s each on one shared H100.", "rough r²SCAN relaxations of a search, in our DFT code, 80 runs (168 atoms): 90 to 3,756 s each on 4 vCPUs (AMD EPYC, AMD EPYC 9755, Intel Xeon).", "r²SCAN relaxation and single point, in our DFT code, 6 runs (168 atoms): 208 to 345 s each on 8 vCPUs (AMD EPYC, AMD EPYC 9755, Intel Xeon).", "single points in HSE06, DD-PBE0, HISS, with the search for lower states, in our DFT code, 2 runs (168 atoms): 40 to 49 s each on one H100.", "HSE06 relaxation and single point, in our DFT code, 2 runs (168 atoms): 25 to 26 s each on one H100.", "single points in HSE06, DD-PBE0, HISS, with the search for lower states, in our DFT code, 2 runs (168 atoms): 39 to 43 s each on one H200.", "HSE06 relaxation and single point, in our DFT code, 2 runs (168 atoms): 21 to 23 s each on one H200.", "r²SCAN force constants by finite differences, in our DFT code, 3 runs (168 atoms): 237 to 330 s each on 8 vCPUs (AMD EPYC, AMD EPYC 9755).", "the molecule O₂ in each method, in our DFT code (2 atoms): 46 s on one H200.", "the molecule H₂ in each method, in our DFT code (2 atoms): 46 s on one H200.", "rough r²SCAN relaxations of a search, in our DFT code (168 atoms): 13 s on one H200.", "single points in r²SCAN, HSE06, DD-PBE0, HISS, with the search for lower states, in our DFT code (168 atoms): 122 s on one H200.", "single points in HSE06, with the search for lower states, in our DFT code (168 atoms): 37 s on one H200.", "r²SCAN relaxation and single point, in our DFT code (168 atoms): 13 s on one H200."]}